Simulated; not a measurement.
{"formula": "K3AlO3", "space_group": "C2/m", "property": "phonon spectrum", "method": {"name": "harmonic phonons by finite displacements in r²SCAN", "program": "Our DFT code for the forces and phonopy 4.13 for the interpolation, with our own scripts for the force constants and sums", "known_error": "In our tests of r²SCAN, 11 of 136 crystals with a measured structure had an imaginary mode, and in 7 crystals whose lowest mode was at 20i to 73i cm⁻¹, VASP's lay within 9 cm⁻¹ of it."}, "notes": ["The force constants are from frozen waves at 6 distinct wavevectors, on a superlattice that is at least 12 Å across.", "The LO–TO splitting is from Born charges and ε∞ found by perturbation theory in our DFT code with r²SCAN.", "The optical frequencies at Γ are without the shift of the longitudinal modes.", "The zone's boundary is listed only where a wave doubles the cell.", "The dispersion's lines are in the reciprocal axes of the conventional cell, and run from Γ up to the wave that doubles the primitive cell. A point with * is interpolated, which is least sure for the lowest branches, and can make a real mode imaginary. At ζ = 0 the longitudinal modes have their shift for that direction.", "A negative frequency is an imaginary one.", "Wavevectors q are in the reciprocal axes of the conventional cell. After ≡ comes the shortest equivalent one.", "The remaining notes are on the crystal's structure and ground state.", "The gap in r²SCAN is typically 20 to 30% too narrow, by our tests."], "caution": "Some of these results are doubtful; see the notes after them.", "values": {"has_imaginary_modes": null, "highest_frequency_cm-1": 810, "optical_frequencies_at_gamma_cm-1": [67, 86, 87, 101, 105, 114, 118, 126, 126, 127, 132, 135, 159, 163, 173, 180, 181, 187, 200, 211, 226, 233, 239, 271, 317, 325, 339, 354, 400, 433, 483, 523, 614, 634, 659, 692, 740, 748, 760], "highest_longitudinal_frequency_at_gamma_cm-1": 810, "frequencies_at_zone_boundary_cm-1": {"q = (1, 0, 0) ≡ (0, 1, 0)": [-13, 66, 70, 77, 89, 100, 100, 111, 112, 123, 123, 124, 134, 136, 150, 159, 166, 167, 174, 181, 189, 199, 220, 231, 233, 251, 268, 324, 324, 341, 356, 398, 432, 488, 523, 613, 636, 659, 694, 737, 773, 800], "q = (1, 0, 1/2) ≡ (0, 1, 1/2)": [50, 72, 90, 100, 100, 112, 112, 120, 120, 120, 128, 132, 132, 138, 140, 156, 159, 162, 169, 173, 183, 188, 202, 206, 237, 248, 292, 294, 327, 335, 388, 398, 433, 473, 521, 626, 651, 661, 698, 760, 765, 766], "q = (1/2, 1/2, 1/2)": [55, 65, 74, 81, 100, 104, 112, 112, 120, 126, 128, 132, 134, 138, 142, 153, 155, 163, 172, 176, 195, 197, 198, 221, 229, 236, 299, 322, 331, 346, 357, 384, 430, 479, 520, 626, 656, 666, 697, 742, 764, 773], "q = (0, 0, 1/2)": [64, 69, 70, 71, 83, 84, 110, 112, 112, 119, 122, 125, 135, 136, 154, 161, 161, 162, 165, 166, 203, 205, 208, 217, 237, 242, 278, 318, 338, 338, 384, 408, 424, 475, 522, 625, 648, 661, 742, 743, 745, 758], "q = (1/2, 1/2, 0)": [66, 73, 75, 82, 87, 107, 109, 116, 121, 123, 124, 127, 130, 137, 145, 151, 159, 171, 171, 180, 191, 192, 208, 225, 232, 237, 273, 316, 331, 342, 382, 398, 431, 472, 523, 612, 656, 661, 714, 754, 758, 772]}, "dispersion_cm-1": {"(ζ, 0, 0)": {"ζ = 0": [0, 0, 0, 67, 86, 88, 101, 105, 114, 118, 126, 127, 127, 132, 147, 159, 163, 173, 180, 181, 190, 200, 226, 233, 239, 260, 271, 317, 325, 339, 378, 400, 433, 483, 523, 614, 651, 659, 740, 748, 752, 760], "ζ = 1/2*": [57, 72, 77, 79, 93, 106, 109, 115, 118, 119, 126, 131, 132, 140, 142, 155, 160, 170, 174, 177, 183, 202, 205, 219, 232, 234, 281, 312, 330, 344, 382, 399, 430, 473, 523, 612, 655, 662, 723, 743, 765, 768], "ζ = 1": [-13, 66, 70, 77, 89, 100, 100, 111, 112, 123, 123, 124, 134, 136, 150, 159, 166, 167, 174, 181, 189, 199, 220, 231, 233, 251, 268, 324, 324, 341, 356, 398, 432, 488, 523, 613, 636, 659, 694, 737, 773, 800]}, "(0, ζ, 0)": {"ζ = 0": [0, 0, 0, 67, 86, 87, 101, 114, 118, 124, 127, 127, 132, 135, 143, 163, 168, 173, 180, 181, 187, 200, 211, 233, 237, 271, 278, 317, 325, 339, 354, 400, 440, 483, 523, 614, 634, 659, 692, 740, 760, 810], "ζ = 1/2*": [22, 43, 66, 74, 77, 99, 102, 108, 116, 121, 122, 130, 132, 133, 148, 153, 168, 173, 180, 181, 187, 200, 216, 231, 238, 261, 270, 324, 325, 340, 354, 396, 437, 486, 523, 613, 635, 659, 693, 739, 766, 806], "ζ = 1": [-13, 66, 70, 77, 89, 100, 100, 111, 112, 123, 123, 124, 134, 136, 150, 159, 166, 167, 174, 181, 189, 199, 220, 231, 233, 251, 268, 324, 324, 341, 356, 398, 432, 488, 523, 613, 636, 659, 694, 737, 773, 800]}, "(0, 0, ζ)": {"ζ = 0": [0, 0, 0, 67, 86, 88, 101, 105, 118, 119, 126, 127, 127, 132, 136, 159, 163, 178, 180, 181, 200, 209, 226, 233, 239, 247, 271, 317, 325, 345, 371, 400, 433, 483, 523, 626, 642, 659, 740, 742, 748, 760], "ζ = 1/4*": [33, 45, 63, 70, 85, 88, 95, 105, 114, 120, 121, 129, 136, 139, 143, 156, 159, 166, 175, 186, 198, 201, 222, 229, 238, 239, 275, 317, 332, 343, 375, 405, 429, 479, 522, 626, 645, 660, 741, 742, 747, 759], "ζ = 1/2": [64, 69, 70, 71, 83, 84, 110, 112, 112, 119, 122, 125, 135, 136, 154, 161, 161, 162, 165, 166, 203, 205, 208, 217, 237, 242, 278, 318, 338, 338, 384, 408, 424, 475, 522, 625, 648, 661, 742, 743, 745, 758]}}, "density_of_states": {"bin_width_cm-1": 50, "percent_of_modes": [2, 12, 22, 17, 9, 3, 7, 5, 3, 2, 2, 0, 3, 5, 4, 5, 0], "percent_imaginary": "<0.1"}, "mean_frequency_cm-1": null, "zero_point_energy_meV_per_atom": null, "vibrational_entropy_J_per_K_mol_atoms": null, "isochoric_heat_capacity_J_per_K_mol_atoms": null}, "structure": {"cell": {"a": 6.977, "b": 10.969, "c": 6.433, "beta": 102.7}, "sites": [["K", "4g", 0, 0.1952, 0], ["K", "4h", 0, 0.2659, 0.5], ["K", "4i", 0.3718, 0, 0.1472], ["Al", "4i", 0.1623, 0, 0.6455], ["O", "4i", 0.0993, 0, 0.3541], ["O", "8j", 0.2171, 0.3687, 0.2378]], "relaxed_in": "r²SCAN", "starting_structure": "a calculated one from the Materials Project"}, "ground_state": {"method": "r²SCAN", "program": "our DFT code", "energy_above_hull_meV_per_atom": 0, "magnetic_order": "none"}, "notes_on_the_results": {"notes": ["It isn't settled whether any mode is imaginary. The lowest calculated mode is 13i cm⁻¹ at the zone-boundary point q = (1, 0, 0) ≡ (0, 1, 0). That mode's stiffness is within the calculation's noise of zero. It has 63% of its kinetic energy on K and 36% on O.", "The sums over the modes don't count as values, since they need every mode to be real, which is in doubt. With every imaginary mode taken as a real one of the same size, the sums over the zone give a mean frequency of 288 cm⁻¹, a zero-point energy of 53.6 meV per atom, and at 298 K an entropy of 26.2 and a heat capacity of 20.5 J/(K·mol of atoms). The lowest gap in the spectrum runs from 408 to 424 cm⁻¹.", "The remaining notes are on the crystal's structure and ground state.", "Learned potentials relaxed some other structures of this formula and put them higher, and DFT didn't calculate them, so one may still be lower."]}, "run_times": {"this_property": ["Our DFT code, r²SCAN single point, 27 runs (14 atoms, 4×4×4 k-mesh): 11 to 17 s each on 4 vCPUs (AMD EPYC), summing to 6.9 min.", "Our DFT code, r²SCAN single point, 79 runs (28 atoms, 32 k-points): 9 to 15 s each on 16 vCPUs (AMD EPYC), summing to 16 min.", "Our DFT code, r²SCAN DFPT permittivity and Born charges with their ground state (14 atoms, 48 k-points, further k-points of its own for the field's response): 12 s on 16 vCPUs (AMD EPYC).", "phonopy, phonon spectrum and thermal properties from given force constants (14 atoms): 5 s on 4 vCPUs (AMD EPYC).", "phonopy, phonon density of states from given force constants (14 atoms): 3 s on 4 vCPUs (AMD EPYC).", "phonopy, phonon dispersion from given force constants (14 atoms): 2 s on 4 vCPUs (AMD EPYC).", "Together these used 4.8 vCPU-hours."]}}